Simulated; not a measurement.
{"formula": "Pr2Fe17N3", "space_group": "R-3m", "property": "orbital make-up of the electronic states", "method": {"name": "r²SCAN, with Löwdin's projections of the states", "program": "our DFT code", "known_error": "In our tests on 61 crystals, our DFT code and VASP agreed within 0.05 eV on a centre and 1 point on a share nine times in ten, but another choice of orbitals often changes a share by 10 to 60% of itself, and typically moves a centre by 0.1 eV, or by 0.3 for an early metal's d and 0.7 for a metal's p."}, "notes": ["Our DFT code projects the states on free atoms' orbitals, made orthogonal by Löwdin's method, and our own script averages over energy, so counts and shares are approximate.", "A shell's centre is the mean energy of the middle 80% of its filled states, over all its element's atoms, and its marks are the means around their 10% and 90% points. Its count includes its share of the bonds, so a formally empty shell has one too.", "What a shell has below the lowest energy that is counted, as in the 2s bands of N, O and F, is left out, so its count can be short.", "Energies are from the Fermi level, and states are counted down to −12 eV. A shell may have gaps between its marks, so its centre is a mean and needn't be a level. Weight in a distant band can pull a mark far out, and the centre too.", "Densities of states are of both spins, and are converged to about 5%, except beside narrow peaks and in dips. Those at the Fermi level are averaged over about 0.1 eV, so beside a steep edge they take in its tail.", "The rest of the states lies in shells that aren't named, such as most elements' outer s, or in no orbital, as between the atoms. Most metals' empty p shells aren't projected on, so their neighbours' counts and shares take in part of that weight.", "The d shell of Pr is wide enough to take in part of the neighbours' states, so its weight in the filled states and at the Fermi level can be too high.", "The remaining notes are on the crystal's structure and ground state.", "Pr is calculated as trivalent, with its 4f electrons held in the core, so their moment and levels are left out. Its PAW file is pslibrary's, regenerated with an added f projector that was set by agreement with VASP.", "r²SCAN can give a metal moments that are too large, or that the real one lacks, and can choose the wrong order.", "r²SCAN puts the magnetic metals Cr, Fe and Co too low in energy beside many of their compounds, so this crystal's energy above the hull may be too high."], "structure": {"cell": {"a": 8.835, "c": 12.591}, "sites": [["Pr", "6c", 0, 0, 0.3431], ["Fe", "6c", 0, 0, 0.0945], ["Fe", "9d", 0.5, 0, 0.5], ["Fe", "18f", 0.283, 0, 0], ["Fe", "18h", 0.1606, 0.8394, 0.1796], ["N", "9e", 0.5, 0, 0]], "relaxed_in": "r²SCAN", "starting_structure": "a calculated one from the Materials Project"}, "values": {"filled_shells": {"Pr 5d": {"electrons_per_atom": 2.3, "centre_eV": -2.69, "lower_mark_eV": -6.2, "upper_mark_eV": -0.7}, "Fe 3d": {"electrons_per_atom": 6.7, "centre_eV": -2.65, "lower_mark_eV": -4.7, "upper_mark_eV": -0.9}, "N 2p": {"electrons_per_atom": 4.2, "centre_eV": -5.22, "lower_mark_eV": -6.9, "upper_mark_eV": -1.6}}, "states_at_the_fermi_level_per_eV_per_atom": 0.34, "mean_states_per_eV_per_atom_in_ranges_from_the_fermi_level": {"−1.5 to 0 eV": 1.02, "−0.3 to 0 eV": 0.43, "0 to 0.3 eV": 0.4, "0 to 1.5 eV": 0.63}, "shares_at_the_fermi_level_percent": {"Fe 3d": 66, "N 2p": 8, "Pr 5d": 6, "the rest": 19}, "states_at_the_fermi_level_per_eV_per_atom_of_its_element": {"Pr 5d": 0.23, "Fe 3d": 0.29, "N 2p": 0.21}}, "ground_state": {"method": "r²SCAN", "program": "our DFT code", "energy_above_hull_meV_per_atom": 90, "magnetic_order_without_4f_moments": "ferromagnetic"}, "notes_on_the_results": {"notes": ["Within 1.5 eV of the Fermi level the density of states, per eV and atom and averaged over about 0.1 eV, is highest (1.62) at −1.30 eV. Within 1.5 eV of the Fermi level it is lowest (0.34) at −0.05 eV."]}, "run_times": {"this_property": ["Our DFT code, r²SCAN single point with density of states (22 atoms, 6×6×6 k-mesh, 10×10×10 k-mesh for the density of states, spin-polarised): 98 s on 16 vCPUs (AMD EPYC)."]}}